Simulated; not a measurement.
{"formula": "CrSnRuO6", "space_group": "P4_2nm", "property": "orbital make-up of the electronic states", "method": {"name": "r²SCAN+U (U = 1 eV on Cr), with Löwdin's projections of the states", "program": "our DFT code", "known_error": "In our tests on eleven compounds of Cr to Ni, VASP's U, which acts on other orbitals than our DFT code's, gave the d states 1 to 9 points more of the valence edge, in one made the lowest empty state another band's, and moved the d states' centre up by up to 0.4 eV and the anion's p down by up to 0.6 in the five where those were compared, while another choice of orbitals often changes a share by 10 to 60% of itself."}, "notes": ["Our DFT code projects the states on free atoms' orbitals, made orthogonal by Löwdin's method, and our own script averages over energy, so counts and shares are approximate.", "A shell's centre is the mean energy of the middle 80% of its filled states, over all its element's atoms, and its marks are the means around their 10% and 90% points. Its count includes its share of the bonds, so a formally empty shell has one too.", "What a shell has below the lowest energy that is counted, as in the 2s bands of N, O and F, is left out, so its count can be short.", "Energies are from the valence-band top, and states are counted down to −12 eV, or −17 for Sn 5s. A shell may have gaps between its marks, so its centre is a mean and needn't be a level. Weight in a distant band can pull a mark far out, and the centre too.", "The U lowers the filled states of the shell that it acts on and raises the empty ones, so these figures depend on its size.", "The shares of the highest filled and the lowest empty state are means over any states that are degenerate with them. Those within 0.3 eV can differ, since a flatter band nearby can outweigh that state.", "The rest of the states lies in shells that aren't named, such as most elements' outer s, or in no orbital, as between the atoms. Most metals' empty p shells aren't projected on, so their neighbours' counts and shares take in part of that weight.", "These states are calculated without spin–orbit coupling, which would split Sn 5p.", "The remaining notes are on the crystal's structure and ground state.", "The magnetic orders were compared without spin–orbit coupling, which is strong on Ru, and can change which is lowest.", "r²SCAN+U can choose the wrong magnetic order, or give one to a crystal that really has none."], "caution": "The crystal's structure or ground state is in some doubt; see the notes after the results.", "structure": {"cell": {"a": 4.614, "c": 9.216}, "sites": [["Cr", "2a", 0, 0, 0], ["Sn", "2a", 0, 0, 0.3306], ["Ru", "2a", 0, 0, 0.6644], ["O", "4c", 0.1857, 0.1857, 0.8306], ["O", "4c", 0.1974, 0.1974, 0.506], ["O", "4c", 0.199, 0.199, 0.1598]], "relaxed_in": "r²SCAN+U (U = 1 eV on Cr)", "starting_structure": "a calculated one from the Alexandria database"}, "values": {"filled_shells": {"Cr 3d": {"electrons_per_atom": 4.0, "centre_eV": -2.52, "lower_mark_eV": -5.7, "upper_mark_eV": -0.4}, "Sn 5s": {"electrons_per_atom": 0.6, "centre_eV": -7.36, "lower_mark_eV": -8.4, "upper_mark_eV": -3.2}, "Sn 5p": {"electrons_per_atom": 0.8, "centre_eV": -5.15, "lower_mark_eV": -7.0, "upper_mark_eV": -2.2}, "Ru 4d": {"electrons_per_atom": 5.5, "centre_eV": -4.42, "lower_mark_eV": -7.0, "upper_mark_eV": -0.8}, "O 2p": {"electrons_per_atom": 4.9, "centre_eV": -3.68, "lower_mark_eV": -6.6, "upper_mark_eV": -1.3}}, "shares_within_0.3_eV_of_the_valence_band_top_percent": {"O 2p": 51, "Cr 3d": 37, "Ru 4d": 9, "the rest": 2}, "shares_within_0.3_eV_of_the_conduction_band_bottom_percent": {"Ru 4d": 69, "O 2p": 18, "Cr 3d": 5, "Sn 5s": 4, "Sn 5p": 1, "the rest": 3}, "shares_of_the_highest_filled_state_percent": {"O 2p": 54, "Cr 3d": 43, "Ru 4d": 2, "the rest": 2}, "shares_of_the_lowest_empty_state_percent": {"Ru 4d": 77, "O 2p": 11, "Sn 5s": 5, "Cr 3d": 4, "the rest": 3}}, "ground_state": {"method": "r²SCAN+U", "program": "our DFT code", "energy_above_hull_meV_per_atom": 39, "magnetic_order": "ferrimagnetic"}, "notes_on_the_results": {"notes": ["The remaining notes are on the crystal's structure and ground state.", "The electrons with a U may settle in several states, and this is the lowest that a search found in this cell.", "The crystal has moments on Ru, which has no U, and in our tests on such compounds so narrow a gap in r²SCAN+U was typically a seventh of HSE06's."]}, "run_times": {"this_property": ["Our DFT code, r²SCAN+U single point with density of states (18 atoms, 256 k-points, 864-point k-mesh for the density of states, spin-polarised): 78 s on 16 vCPUs (AMD EPYC)."]}}